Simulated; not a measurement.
{"formula": "Cu2ZrSeS2", "space_group": "C2/m", "property": "band gap", "method": {"name": "HSE06, without phonons or spin–orbit coupling, but for the values that name the coupling", "program": "dft", "known_error": "In our tests on nine compounds of Cu with an early transition metal, HSE06 was usually too wide, by 0.3 eV on average, and in two such oxides of Ag it was within 0.25."}, "notes": ["Coordinates of k are in the reciprocal axes of the conventional cell."], "values": {"band_gap_eV": 1.03, "gap_type": "indirect", "valence_top_at": "zone-boundary point k = (1, 0, 0)", "conduction_bottom_at": "zone-boundary point k = (0, 0, 0.5)", "least_direct_gap_eV": 1.18, "least_direct_gap_at": "zone-boundary point k = (0, 0, 0.5)", "band_gap_with_spin_orbit_eV": 1.03}, "structure": {"cell": {"a": 18.553, "b": 3.791, "c": 6.609, "beta": 94.97}, "sites": [["Cu", "4i", 0.0413, 0, 0.168], ["Cu", "4i", 0.2921, 0, 0.5464], ["Zr", "4i", 0.3501, 0, 0.9563], ["Se", "4i", 0.4194, 0, 0.6313], ["S", "4i", 0.0862, 0, 0.8512], ["S", "4i", 0.2432, 0, 0.2207]], "relaxed_in": "r²SCAN", "starting_structure": "a calculated one from the Open Quantum Materials Database"}, "ground_state": {"method": "r²SCAN", "program": "dft", "energy_above_hull_meV_per_atom": 6, "band_gap_eV": 0.43, "magnetic_order": "none"}, "notes_on_the_results": {"notes": ["Spin–orbit coupling doesn't change the gap in r²SCAN on this structure, and so is taken not to change HSE06's."]}, "run_times": {"this_property": ["HSE06 single point with band energies (12 atoms, 80 k-points, bands at 4 k-points): 33 s on 16 vCPUs (AMD EPYC).", "r²SCAN+SOC single point with band energies (12 atoms, 80 k-points, with a search for the band edges over many further k-points): 17 s on 16 vCPUs (AMD EPYC).", "Together these used 13 vCPU-minutes.", "Of these, the runs added for a study of the band edges with spin–orbit coupling (methods run: r²SCAN+SOC) used 4.5 vCPU-minutes.", "A calculation may also rest on runs that weren't added for it."]}}